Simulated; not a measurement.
{"formula": "Sr2LaBiO6", "space_group": "R-3", "property": "elastic stiffness", "method": {"name": "r²SCAN, from the stresses under strains of about 1% with the atoms relaxed, at 0 K", "program": "dft", "known_error": "In our tests of r²SCAN on semiconductors and insulators without moments, the bulk modulus was typically 6% from the measured one (167 crystals), and the shear modulus 4%, mostly too high (57)."}, "notes": ["The constants are the independent ones, in Voigt's notation, with x along a and y in the plane of a and b.", "The first three moduli are a polycrystal's, as Hill's means of Reuss's and Voigt's bounds, and they give the sound speeds and the Debye temperature. The hydrostatic bulk modulus is a single crystal's, in the limit of zero pressure. The minimum conductivity is Cahill's estimate of what vibrations alone would carry in the same solid fully disordered, at high temperature, and isn't the crystal's.", "An elastically stable crystal can still have unstable vibrations.", "The values leave out spin–orbit coupling.", "The remaining notes are on the crystal's structure and ground state.", "The gap in r²SCAN is typically 20 to 30% too narrow, by our tests."], "caution": "The crystal's structure or ground state is in some doubt; see the notes after the results.", "values": {"bulk_modulus_GPa": 110, "shear_modulus_GPa": 49.3, "young_modulus_GPa": 129, "poisson_ratio": 0.3, "elastically_stable": true, "elastic_constants_GPa": {"C11": 204, "C12": 95.2, "C13": 62.9, "C33": 154, "C44": 44.8, "C14": -13.2, "C15": -6.2}, "density_g_per_cm3": 6.36, "hydrostatic_bulk_modulus_GPa": 107, "bulk_modulus_bounds_GPa": [107, 112], "shear_modulus_bounds_GPa": [46.9, 51.6], "universal_anisotropy_index": 0.54, "bulk_over_shear_modulus": 2.22, "young_moduli_along_x_y_z_GPa": [142, 142, 128], "linear_compressibilities_along_x_y_z_per_TPa": [2.39, 2.39, 4.53], "longitudinal_sound_speed_km_per_s": 5.25, "transverse_sound_speed_km_per_s": 2.78, "mean_sound_speed_km_per_s": 3.11, "debye_temperature_K": 366, "minimum_lattice_thermal_conductivity_W_per_m_K": 0.94}, "structure": {"cell": {"a": 6.171, "c": 14.701}, "sites": [["Sr", "6c", 0, 0, 0.2668], ["La", "3a", 0, 0, 0], ["Bi", "3b", 0, 0, 0.5], ["O", "18f", 0.0339, 0.4204, 0.251]], "relaxed_in": "r²SCAN", "starting_structure": "a calculated one from the Open Quantum Materials Database"}, "ground_state": {"method": "r²SCAN", "program": "dft", "energy_above_hull_meV_per_atom": 20, "magnetic_order": "none"}, "notes_on_the_results": {"notes": ["The remaining notes are on the crystal's structure and ground state.", "The crystal lies 20 meV per atom above another structure of this formula, one from the Materials Project in space group P2_1/c."]}, "run_times": {"this_property": ["r²SCAN relaxation in a fixed cell for the elastic constants, 5 runs (10 atoms, 5×5×5 k-mesh): from 6 s (3 steps) to 14 s (4 steps) on 16 vCPUs (AMD EPYC), summing to 58 s."]}}